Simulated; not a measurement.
{"formula": "YTiO3F", "space_group": "C2/m", "property": "orbital make-up of the electronic states", "method": {"name": "r²SCAN, with Löwdin's projections of the states", "program": "our DFT code", "known_error": "In our tests on 61 crystals, our DFT code and VASP agreed within 0.05 eV on a centre and 1 point on a share nine times in ten, but another choice of orbitals often changes a share by 10 to 60% of itself, and typically moves a centre by 0.1 eV, or by 0.3 for an early metal's d and 0.7 for a metal's p."}, "notes": ["Our DFT code projects the states on free atoms' orbitals, made orthogonal by Löwdin's method, and our own script averages over energy, so counts and shares are approximate.", "A shell's centre is the mean energy of the middle 80% of its filled states, over all its element's atoms, and its marks are the means around their 10% and 90% points. Its count includes its share of the bonds, so a formally empty shell has one too.", "What a shell has below the lowest energy that is counted, as in the 2s bands of N, O and F, is left out, so its count can be short.", "Energies are from the valence-band top, and states are counted down to −12 eV. A shell may have gaps between its marks, so its centre is a mean and needn't be a level. Weight in a distant band can pull a mark far out, and the centre too.", "The shares of the highest filled and the lowest empty state are means over any states that are degenerate with them. Those within 0.3 eV can differ, since a flatter band nearby can outweigh that state.", "The rest of the states lies in shells that aren't named, such as most elements' outer s, or in no orbital, as between the atoms. Most metals' empty p shells aren't projected on, so their neighbours' counts and shares take in part of that weight.", "The d shell of Y is wide enough to take in part of the neighbours' states, so its weight in the filled states can be too high.", "The remaining notes are on the crystal's structure and ground state.", "In a wide-gap oxide of Ti, V, Nb, Ta, Mo or W, the gap in r²SCAN is typically 0 to 15% below the measured edge of absorption, by our tests."], "values": {"filled_shells": {"Y 4d": {"electrons_per_atom": 1.1, "centre_eV": -2.61, "lower_mark_eV": -4.0, "upper_mark_eV": -0.5}, "Ti 3d": {"electrons_per_atom": 1.9, "centre_eV": -2.6, "lower_mark_eV": -3.8, "upper_mark_eV": -1.1}, "O 2p": {"electrons_per_atom": 4.9, "centre_eV": -1.65, "lower_mark_eV": -3.5, "upper_mark_eV": -0.2}, "F 2p": {"electrons_per_atom": 5.6, "centre_eV": -3.31, "lower_mark_eV": -4.0, "upper_mark_eV": -2.2}}, "shares_within_0.3_eV_of_the_valence_band_top_percent": {"O 2p": 93, "Y 4d": 3, "Ti 3d": 1, "F 2p": 1, "the rest": 2}, "shares_within_0.3_eV_of_the_conduction_band_bottom_percent": {"Ti 3d": 87, "O 2p": 8, "Y 4d": 2, "the rest": 2}, "shares_of_the_highest_filled_state_percent": {"O 2p": 95, "Y 4d": 2, "Ti 3d": 1, "the rest": 2}, "shares_of_the_lowest_empty_state_percent": {"Ti 3d": 88, "O 2p": 7, "Y 4d": 5}}, "structure": {"cell": {"a": 9.974, "b": 3.73, "c": 9.06, "beta": 105.25}, "sites": [["Y", "4i", 0.2376, 0, 0.1812], ["Ti", "4i", 0.384, 0, 0.5801], ["O", "4i", 0.1736, 0, 0.4306], ["O", "4i", 0.3625, 0, 0.779], ["O", "4i", 0.4256, 0, 0.3678], ["F", "4i", 0.1595, 0, 0.9232]], "relaxed_in": "r²SCAN", "starting_structure": "a calculated one, made by putting other elements into a structure from the Materials Project or the Crystallography Open Database and relaxing it with the learned potential PET-OMat"}, "ground_state": {"method": "r²SCAN", "program": "our DFT code", "energy_above_hull_meV_per_atom": 38, "magnetic_order": "none"}, "run_times": {"this_property": ["Our DFT code, r²SCAN single point with density of states (12 atoms, 147 k-points, 1,792-point k-mesh for the density of states): 24 s on 16 vCPUs (AMD EPYC)."]}}